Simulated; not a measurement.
{"formula": "LaRh(BO3)2", "space_group": "R-3", "property": "dielectric response", "method": {"name": "r²SCAN perturbation theory, at 0 K", "program": "dft", "known_error": "In our tests against measurements, in r²SCAN, electronic permittivities under 5, in transition metals' compounds, were typically 10% off (4 crystals), and static ones under 20 were 4% off (85, mostly measured at room temperature)."}, "notes": ["The indices and the reflectance, at normal incidence, hold well below the gap and above the vibrations, and the polarisability is by Clausius and Mossotti's relation. A single permittivity is a mean over directions, and the single index and the reflectance follow from the mean electronic permittivity. The principal indices are listed lowest first, and the birefringence is their spread.", "Tensors have x along a and y in the plane of a and b, and a Born tensor is that of the atom at its site's listed position, with a row for each direction of the field.", "The listed frequencies are harmonic, at Γ and transverse, with each degenerate set given once. Stability away from Γ wasn't calculated.", "The remaining notes are on the crystal's structure and ground state.", "In our tests on compounds of Rh, Ir, Pd, Pt or Au with oxygen or a halogen, the gap in r²SCAN was typically 30 to 50% narrower than HSE06's, which may itself be too wide."], "structure": {"cell": {"a": 4.892, "c": 16.406}, "sites": [["La", "3a", 0, 0, 0], ["Rh", "3b", 0, 0, 0.5], ["B", "6c", 0, 0, 0.2349], ["O", "18f", 0.0381, 0.2979, 0.2398]], "relaxed_in": "r²SCAN", "starting_structure": "a calculated one from the Alexandria database"}, "values": {"static_permittivity": 13.1, "electronic_permittivity": 4.35, "ionic_permittivity": 8.76, "refractive_index": 2.09, "principal_refractive_indices": [1.954, 2.15, 2.15], "birefringence": 0.195, "reflectance_below_the_gap": 0.124, "electronic_polarisability_Å3_per_formula_unit": 14.3, "static_permittivity_tensor": [[14.8, 0, 0], [0, 14.8, 0], [0, 0, 9.84]], "electronic_permittivity_tensor": [[4.62, 0, 0], [0, 4.62, 0], [0, 0, 3.82]], "born_charges_e": [{"site": "La", "mean": 4.47, "tensor": [[4.13, -0.11, 0], [0.11, 4.13, 0], [0, 0, 5.15]]}, {"site": "Rh", "mean": 2.72, "tensor": [[2.89, 0.07, 0], [-0.07, 2.89, 0], [0, 0, 2.4]]}, {"site": "B", "mean": 2.3, "tensor": [[3.21, 0.49, 0], [-0.49, 3.21, 0], [0, 0, 0.47]]}, {"site": "O", "mean": -1.96, "tensor": [[-1.77, 0.14, 0.54], [0.45, -2.71, 0.43], [0.5, 0.29, -1.41]]}], "infrared_active_frequencies_cm-1": [97, 157, 227, 267, 411, 419, 637, 737, 945, 1209], "permittivity_that_each_adds": [5.08, 1.51, 0.01, 0.01, 0.36, 0.88, 0.11, 0.13, 0.0, 0.67], "other_optical_frequencies_cm-1": [202, 234, 396, 462, 647, 747, 943, 1258], "highest_polar_longitudinal_frequency_cm-1": 1341}, "ground_state": {"method": "r²SCAN", "program": "dft", "energy_above_hull_meV_per_atom": 43, "magnetic_order": "none"}, "notes_on_the_results": {"notes": ["Of the 8.76 that the ions add to the mean permittivity, 5.08 comes from the vibration at 97 cm⁻¹ (kinetic energy 52% La, 32% O and 14% Rh), 1.51 from that at 157 cm⁻¹ (49% La and 42% O) and 0.88 from that at 419 cm⁻¹ (50% O, 39% Rh and 10% B). The polar vibrations' mean frequency, weighted by what each adds and taken over inverse squares, is 120 cm⁻¹.", "The lowest optical vibration's kinetic energy is 52% La, 32% O and 14% Rh, and the highest one's 73% B and 27% O.", "The structure's symmetry forbids piezoelectricity."]}, "run_times": {"this_property": ["r²SCAN DFPT Γ-point phonons, permittivity and Born charges with their ground state (10 atoms, 196 k-points, further k-points of its own for the field's response): 19 s on 16 vCPUs (Intel Xeon)."]}}